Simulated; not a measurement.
{"series": "the reactions of one O vacancy (at O210, a vacancy of O) in a stack of amorphous ZrO₂ on amorphous Al₂O₃, by the reagent", "what_changes": "the reagent", "about": "These values are gathered from the members' own records, and the series may have further members that aren't given here. A pair of members is compared in the methods that have both. The methods disagree on it if two put it in opposite orders, each by more than any stated margin, and it's otherwise too close to tell if one is within that margin. Signs are counted likewise. A percentage is null where the mean size is within the margin. Agreement between methods doesn't show that they're right.", "quantities": [{"quantity": "the barrier from the start, in eV", "methods_and_checks": [{"for": ["H that leaves", "a proton that strips its H"], "about": "Plane-wave PAW DFT, with waves that fade out about a cutoff of 510 eV and end at 561, the one k-point (¼, ¼, ¼) and 0.01 eV of Gaussian smearing. A learned potential proposed each route, and r²SCAN and HSE06 each relaxed its ends and its elastic band, unless a member's note says otherwise. The other hybrids are single points on HSE06's path, and the other functionals on r²SCAN's. Each member has its own lowest route, so the partner atoms can differ, as well as what the series changes. A route has a start and an end. Each is this route's own local minimum, with the reactants or the products side by side, and their lowest form can lie well under it. Against 10 measured activation energies of H₂'s reaction with dangling bonds and of the H's loss, with zero-point terms, HSE06 was 0.35 eV off on average (16% of their size). That missed our marks, but beat predicting no change between like cases. The others' mean misses were: HISS 0.36 eV (17%), r²SCAN 0.39 eV (18%). At the Si and Ge of a channel, its barriers counted from H₂ in the gas were on average 0.33 eV too low (21%), and its energies to free an H atom 0.48 eV too high (18%). Some of the measured barriers count from H₂ dissolved in the oxide, which could move that first error by 0.1 eV (6%) either way. Those are all in Si, SiGe, SiC or SiO₂, and no other material's, passivant's or step's energy was checked."}, {"for": ["H₂"], "about": "Plane-wave PAW DFT, with waves that fade out about a cutoff of 510 eV and end at 561, the one k-point (¼, ¼, ¼) and 0.01 eV of Gaussian smearing. A learned potential proposed each route, and r²SCAN and HSE06 each relaxed its ends and its elastic band, unless a member's note says otherwise. The other hybrids are single points on HSE06's path, and the other functionals on r²SCAN's. Each member has its own lowest route, so the partner atoms can differ, as well as what the series changes. A route has a start and an end. Each is this route's own local minimum, with the reactants or the products side by side, and their lowest form can lie well under it. A site alone was relaxed once from the clean stack's structure, with no search for lower forms. Against 10 measured activation energies of H₂'s reaction with dangling bonds and of the H's loss, with zero-point terms, HSE06 was 0.35 eV off on average (16% of their size). That missed our marks, but beat predicting no change between like cases. The others' mean misses were: HISS 0.36 eV (17%), r²SCAN 0.39 eV (18%). At the Si and Ge of a channel, its barriers counted from H₂ in the gas were on average 0.33 eV too low (21%), and its energies to free an H atom 0.48 eV too high (18%). Some of the measured barriers count from H₂ dissolved in the oxide, which could move that first error by 0.1 eV (6%) either way. Those are all in Si, SiGe, SiC or SiO₂, and no other material's, passivant's or step's energy was checked."}], "members": [{"member": "H that leaves", "note": "The step is H in the O vacancy → the vacancy + H on a nearby anion, in a cell of charge +1. The two paths differ in whether Zr17–H251 changes, so some of the functionals' spread may come from that.", "HSE06": 2.47, "HISS": 2.61, "r²SCAN": 2.52}, {"member": "H₂", "note": "The step is the O vacancy + H₂ → 2 H on its cations. In HSE06 and r²SCAN the start's H₂ is stretched, so it is bound to the site and not free. In HSE06 and r²SCAN the program warned that an end may lie above its minimum, which would make the barrier from it too low. In HSE06 and r²SCAN the start lies under 0.03 eV below the top, and so is hardly a minimum. In HSE06 the path from the start has to climb at least 0.42 eV out of a well past the top, which is more than its barrier. So no rate is given that way. In HSE06 the path passes a well of at least 0.42 eV, so it is more than one step, and only one of its tops was climbed. In r²SCAN the path from the start has to climb at least 0.39 eV out of a well past the top, which is more than its barrier. So no rate is given that way. In r²SCAN the path passes a well of at least 0.39 eV, so it is more than one step, and only one of its tops was climbed.", "HSE06": 0.02, "HISS": 0.02, "r²SCAN": 0.01, "r²SCAN+rVV10": 0.01, "RPBE": 0.03}, {"member": "a proton that strips its H", "note": "The step is H in the O vacancy + H on a nearby anion → the vacancy + H₂, in a cell of charge +2. In HSE06 O50 has left its own site at the end, and lies 0.7 Å from the vacancy's. So the vacancy has moved, and the energies that use the end include that move. In r²SCAN the start lies under 0.03 eV below the top, and so is hardly a minimum. In r²SCAN another route's start, with the reactants placed otherwise, lies 0.55 eV under this one's, so the barrier from there is that much higher. In r²SCAN another route's end, with the products placed otherwise, lies 0.11 eV under this one's, so the barrier from there is that much higher. The two paths differ in whether Zr4–O234, Zr31–O99, O86–Al161, Zr16–O99 and Zr33–O215 change, so some of the functionals' spread may come from that.", "HSE06": 0.09, "HISS": 0.13, "r²SCAN": 0.02}], "agreement": {"margin": 0.05, "all methods": {"on_each_member's_sign": {"agree": 1, "disagree": 0, "too_close_to_tell": 2}, "on_each_pair's_order": {"agree": 2, "disagree": 0, "too_close_to_tell": 1}}, "HISS against HSE06": {"on_each_member's_sign": {"agree": 2, "disagree": 0, "too_close_to_tell": 1}, "on_each_pair's_order": {"agree": 3, "disagree": 0}, "mean_difference": 0.06, "mean_absolute_difference_as_percent_of_the_mean_size": 7.0, "mean_absolute_difference_in_changes_between_members_as_percent_of_their_mean_size": 5.7}, "r²SCAN against HSE06": {"on_each_member's_sign": {"agree": 1, "disagree": 0, "too_close_to_tell": 2}, "on_each_pair's_order": {"agree": 2, "disagree": 0, "too_close_to_tell": 1}, "mean_difference": -0.01, "mean_absolute_difference_as_percent_of_the_mean_size": 5.0, "mean_absolute_difference_in_changes_between_members_as_percent_of_their_mean_size": 4.9}}}, {"quantity": "the reverse barrier, in eV", "methods_and_checks": [{"for": ["H that leaves", "a proton that strips its H"], "about": "Plane-wave PAW DFT, with waves that fade out about a cutoff of 510 eV and end at 561, the one k-point (¼, ¼, ¼) and 0.01 eV of Gaussian smearing. A learned potential proposed each route, and r²SCAN and HSE06 each relaxed its ends and its elastic band, unless a member's note says otherwise. The other hybrids are single points on HSE06's path, and the other functionals on r²SCAN's. Each member has its own lowest route, so the partner atoms can differ, as well as what the series changes. A route has a start and an end. Each is this route's own local minimum, with the reactants or the products side by side, and their lowest form can lie well under it. Against 10 measured activation energies of H₂'s reaction with dangling bonds and of the H's loss, with zero-point terms, HSE06 was 0.35 eV off on average (16% of their size). That missed our marks, but beat predicting no change between like cases. The others' mean misses were: HISS 0.36 eV (17%), r²SCAN 0.39 eV (18%). At the Si and Ge of a channel, its barriers counted from H₂ in the gas were on average 0.33 eV too low (21%), and its energies to free an H atom 0.48 eV too high (18%). Some of the measured barriers count from H₂ dissolved in the oxide, which could move that first error by 0.1 eV (6%) either way. Those are all in Si, SiGe, SiC or SiO₂, and no other material's, passivant's or step's energy was checked."}, {"for": ["H₂"], "about": "Plane-wave PAW DFT, with waves that fade out about a cutoff of 510 eV and end at 561, the one k-point (¼, ¼, ¼) and 0.01 eV of Gaussian smearing. A learned potential proposed each route, and r²SCAN and HSE06 each relaxed its ends and its elastic band, unless a member's note says otherwise. The other hybrids are single points on HSE06's path, and the other functionals on r²SCAN's. Each member has its own lowest route, so the partner atoms can differ, as well as what the series changes. A route has a start and an end. Each is this route's own local minimum, with the reactants or the products side by side, and their lowest form can lie well under it. A site alone was relaxed once from the clean stack's structure, with no search for lower forms. Against 10 measured activation energies of H₂'s reaction with dangling bonds and of the H's loss, with zero-point terms, HSE06 was 0.35 eV off on average (16% of their size). That missed our marks, but beat predicting no change between like cases. The others' mean misses were: HISS 0.36 eV (17%), r²SCAN 0.39 eV (18%). At the Si and Ge of a channel, its barriers counted from H₂ in the gas were on average 0.33 eV too low (21%), and its energies to free an H atom 0.48 eV too high (18%). Some of the measured barriers count from H₂ dissolved in the oxide, which could move that first error by 0.1 eV (6%) either way. Those are all in Si, SiGe, SiC or SiO₂, and no other material's, passivant's or step's energy was checked."}], "members": [{"member": "H that leaves", "note": "The step is H in the O vacancy → the vacancy + H on a nearby anion, in a cell of charge +1. The two paths differ in whether Zr17–H251 changes, so some of the functionals' spread may come from that.", "HSE06": 0.47, "HISS": 0.5, "r²SCAN": 0.46}, {"member": "H₂", "note": "The step is the O vacancy + H₂ → 2 H on its cations. In HSE06 and r²SCAN the start's H₂ is stretched, so it is bound to the site and not free. In HSE06 and r²SCAN the program warned that an end may lie above its minimum, which would make the barrier from it too low. In HSE06 and r²SCAN the start lies under 0.03 eV below the top, and so is hardly a minimum. In HSE06 the path from the start has to climb at least 0.42 eV out of a well past the top, which is more than its barrier. So no rate is given that way. In HSE06 the path passes a well of at least 0.42 eV, so it is more than one step, and only one of its tops was climbed. In r²SCAN the path from the start has to climb at least 0.39 eV out of a well past the top, which is more than its barrier. So no rate is given that way. In r²SCAN the path passes a well of at least 0.39 eV, so it is more than one step, and only one of its tops was climbed.", "HSE06": 1.18, "HISS": 1.31, "r²SCAN": 1.12, "r²SCAN+rVV10": 1.11, "RPBE": 0.99}, {"member": "a proton that strips its H", "note": "The step is H in the O vacancy + H on a nearby anion → the vacancy + H₂, in a cell of charge +2. In HSE06 O50 has left its own site at the end, and lies 0.7 Å from the vacancy's. So the vacancy has moved, and the energies that use the end include that move. In r²SCAN the start lies under 0.03 eV below the top, and so is hardly a minimum. In r²SCAN another route's start, with the reactants placed otherwise, lies 0.55 eV under this one's, so the barrier from there is that much higher. In r²SCAN another route's end, with the products placed otherwise, lies 0.11 eV under this one's, so the barrier from there is that much higher. The two paths differ in whether Zr4–O234, Zr31–O99, O86–Al161, Zr16–O99 and Zr33–O215 change, so some of the functionals' spread may come from that.", "HSE06": 1.11, "HISS": 1.19, "r²SCAN": 1.19}], "agreement": {"margin": 0.05, "all methods": {"on_each_member's_sign": {"agree": 3, "disagree": 0}, "on_each_pair's_order": {"agree": 2, "disagree": 1}}, "HISS against HSE06": {"on_each_member's_sign": {"agree": 3, "disagree": 0}, "on_each_pair's_order": {"agree": 3, "disagree": 0}, "mean_difference": 0.08, "mean_absolute_difference_as_percent_of_the_mean_size": 8.7, "mean_absolute_difference_in_changes_between_members_as_percent_of_their_mean_size": 14.1}, "r²SCAN against HSE06": {"on_each_member's_sign": {"agree": 3, "disagree": 0}, "on_each_pair's_order": {"agree": 2, "disagree": 1}, "mean_difference": 0.00333, "mean_absolute_difference_as_percent_of_the_mean_size": 5.4, "mean_absolute_difference_in_changes_between_members_as_percent_of_their_mean_size": 19.7}}}, {"quantity": "the reaction energy, in eV", "methods_and_checks": [{"for": ["H that leaves", "a proton that strips its H"], "about": "Plane-wave PAW DFT, with waves that fade out about a cutoff of 510 eV and end at 561, the one k-point (¼, ¼, ¼) and 0.01 eV of Gaussian smearing. A learned potential proposed each route, and r²SCAN and HSE06 each relaxed its ends and its elastic band, unless a member's note says otherwise. The other hybrids are single points on HSE06's path, and the other functionals on r²SCAN's. Each member has its own lowest route, so the partner atoms can differ, as well as what the series changes. A route has a start and an end. Each is this route's own local minimum, with the reactants or the products side by side, and their lowest form can lie well under it. Against 10 measured activation energies of H₂'s reaction with dangling bonds and of the H's loss, with zero-point terms, HSE06 was 0.35 eV off on average (16% of their size). That missed our marks, but beat predicting no change between like cases. The others' mean misses were: HISS 0.36 eV (17%), r²SCAN 0.39 eV (18%). At the Si and Ge of a channel, its barriers counted from H₂ in the gas were on average 0.33 eV too low (21%), and its energies to free an H atom 0.48 eV too high (18%). Some of the measured barriers count from H₂ dissolved in the oxide, which could move that first error by 0.1 eV (6%) either way. Those are all in Si, SiGe, SiC or SiO₂, and no other material's, passivant's or step's energy was checked."}, {"for": ["H₂"], "about": "Plane-wave PAW DFT, with waves that fade out about a cutoff of 510 eV and end at 561, the one k-point (¼, ¼, ¼) and 0.01 eV of Gaussian smearing. A learned potential proposed each route, and r²SCAN and HSE06 each relaxed its ends and its elastic band, unless a member's note says otherwise. The other hybrids are single points on HSE06's path, and the other functionals on r²SCAN's. Each member has its own lowest route, so the partner atoms can differ, as well as what the series changes. A route has a start and an end. Each is this route's own local minimum, with the reactants or the products side by side, and their lowest form can lie well under it. A site alone was relaxed once from the clean stack's structure, with no search for lower forms. Against 10 measured activation energies of H₂'s reaction with dangling bonds and of the H's loss, with zero-point terms, HSE06 was 0.35 eV off on average (16% of their size). That missed our marks, but beat predicting no change between like cases. The others' mean misses were: HISS 0.36 eV (17%), r²SCAN 0.39 eV (18%). At the Si and Ge of a channel, its barriers counted from H₂ in the gas were on average 0.33 eV too low (21%), and its energies to free an H atom 0.48 eV too high (18%). Some of the measured barriers count from H₂ dissolved in the oxide, which could move that first error by 0.1 eV (6%) either way. Those are all in Si, SiGe, SiC or SiO₂, and no other material's, passivant's or step's energy was checked."}], "members": [{"member": "H that leaves", "note": "The step is H in the O vacancy → the vacancy + H on a nearby anion, in a cell of charge +1. The two paths differ in whether Zr17–H251 changes, so some of the functionals' spread may come from that.", "HSE06": 1.99, "HISS": 2.11, "r²SCAN": 2.06}, {"member": "H₂", "note": "The step is the O vacancy + H₂ → 2 H on its cations. In HSE06 and r²SCAN the start's H₂ is stretched, so it is bound to the site and not free. In HSE06 and r²SCAN the program warned that an end may lie above its minimum, which would make the barrier from it too low. In HSE06 and r²SCAN the start lies under 0.03 eV below the top, and so is hardly a minimum. In HSE06 the path from the start has to climb at least 0.42 eV out of a well past the top, which is more than its barrier. So no rate is given that way. In HSE06 the path passes a well of at least 0.42 eV, so it is more than one step, and only one of its tops was climbed. In r²SCAN the path from the start has to climb at least 0.39 eV out of a well past the top, which is more than its barrier. So no rate is given that way. In r²SCAN the path passes a well of at least 0.39 eV, so it is more than one step, and only one of its tops was climbed.", "HSE06": -1.17, "HISS": -1.29, "r²SCAN": -1.11, "r²SCAN+rVV10": -1.1, "RPBE": -0.96}, {"member": "a proton that strips its H", "note": "The step is H in the O vacancy + H on a nearby anion → the vacancy + H₂, in a cell of charge +2. In HSE06 O50 has left its own site at the end, and lies 0.7 Å from the vacancy's. So the vacancy has moved, and the energies that use the end include that move. In r²SCAN the start lies under 0.03 eV below the top, and so is hardly a minimum. In r²SCAN another route's start, with the reactants placed otherwise, lies 0.55 eV under this one's, so the barrier from there is that much higher. In r²SCAN another route's end, with the products placed otherwise, lies 0.11 eV under this one's, so the barrier from there is that much higher. The two paths differ in whether Zr4–O234, Zr31–O99, O86–Al161, Zr16–O99 and Zr33–O215 change, so some of the functionals' spread may come from that.", "HSE06": -1.03, "HISS": -1.06, "r²SCAN": -1.17}], "agreement": {"margin": 0.05, "all methods": {"on_each_member's_sign": {"agree": 3, "disagree": 0}, "on_each_pair's_order": {"agree": 2, "disagree": 1}}, "HISS against HSE06": {"on_each_member's_sign": {"agree": 3, "disagree": 0}, "on_each_pair's_order": {"agree": 3, "disagree": 0}, "mean_difference": -0.01, "mean_absolute_difference_as_percent_of_the_mean_size": 6.4, "mean_absolute_difference_in_changes_between_members_as_percent_of_their_mean_size": 7.6}, "r²SCAN against HSE06": {"on_each_member's_sign": {"agree": 3, "disagree": 0}, "on_each_pair's_order": {"agree": 2, "disagree": 1}, "mean_difference": -0.00333, "mean_absolute_difference_as_percent_of_the_mean_size": 6.4, "mean_absolute_difference_in_changes_between_members_as_percent_of_their_mean_size": 6.6}}}]}